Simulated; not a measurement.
{"series": "HCOOH* → CHOH* + O* on Ir(111)", "what_changes": "the layer that covers the face", "about": "These values are gathered from the members' own records, and the series may have further members that aren't given here. A pair of members is compared in the methods that have both. The methods disagree on it if two put it in opposite orders, each by more than any stated margin, and it's otherwise too close to tell if one is within that margin. Signs are counted likewise. A percentage is null where the mean size is within the margin. Agreement between methods doesn't show that they're right.", "quantities": [{"quantity": "the top above the free molecule, in eV", "methods_and_checks": ["Plane-wave PAW DFT. rev-vdW-DF2 made the structures and vibrations, from starts that learned potentials proposed, and r²SCAN+rVV10, optB88-vdW and RPBE are single points on those structures. optB88-vdW is close kin to rev-vdW-DF2, so their agreement shows little. RPBE has no dispersion, so it binds large fragments too weakly, to the slab and to each other. A star marks what is adsorbed. Energies are electronic, with no zero-point energy unless they say so. PET-MAD ran with D3 dispersion. A covered cell keeps its whole layer, and no barrier to getting through that is counted. Against 15 barriers of small molecules on Ru, Rh, Ir and NiAl, derived from measurements (three are those of functionals that match molecular beams, one of them RPBE), the mean absolute error was 0.41 eV (46% of the mean size) in rev-vdW-DF2, 0.50 (55%) in r²SCAN+rVV10, 0.35 (39%) in optB88-vdW and 0.16 (18%) in RPBE. On average rev-vdW-DF2 put the 7 from the gas 0.56 eV (77%) too low, the 5 splittings on the surface 0.29 eV (31%) too low and the 3 recombinations 0.28 eV (22%) too high. In rev-vdW-DF2, 29 differences between them of over 0.2 eV (0.87 on average) were 58% off, and 86% had the right sign. So rev-vdW-DF2 missed our pass mark (0.2 eV and 25%, with differences under 50% off and 85% right in sign). RPBE met it. Trends between faces are barely tested. No measured case had a halogen, a precursor or a large ligand, or was on Mo or a silicide. That check is of clean faces. Among spectators only two values were checked, water's binding among O on Ru and CO's barrier to burning among O on Rh (with 0.44 of a layer, against the measured 0.5), and the mean absolute error was 0.18 eV (20% of the mean size) in rev-vdW-DF2, 0.33 (37%) in r²SCAN+rVV10, 0.18 (21%) in optB88-vdW and 0.27 (30%) in RPBE. These are too few for a pass."], "members": [{"member": "none", "rev-vdW-DF2": 0.16, "r²SCAN+rVV10": -0.02, "optB88-vdW": 0.17, "RPBE": 1.1}, {"member": "(EtCp)*, 2 in the cell, or 1.2 a nm² (EtCp is ethylcyclopentadienyl, C7H9)", "note": "Its own record lists doubts.", "rev-vdW-DF2": 0.1, "r²SCAN+rVV10": -0.09, "optB88-vdW": 0.07, "RPBE": 1.14}, {"member": "(Cp)*, 3 in the cell, or 1.9 a nm² (Cp is cyclopentadienyl, C5H5)", "note": "Its own record lists doubts. ", "rev-vdW-DF2": 0.17, "r²SCAN+rVV10": -0.03, "optB88-vdW": 0.15, "RPBE": 1.28}, {"member": "(EtCp)*, 3 in the cell, or 1.9 a nm² (EtCp is ethylcyclopentadienyl, C7H9)", "note": "Its own record lists doubts.", "rev-vdW-DF2": 0.19, "r²SCAN+rVV10": -0.04, "optB88-vdW": 0.16, "RPBE": 1.57}, {"member": "(MeCp)*, 3 in the cell, or 1.9 a nm² (MeCp is methylcyclopentadienyl, C6H7)", "note": "Its own record lists doubts.", "rev-vdW-DF2": 0.12, "r²SCAN+rVV10": -0.08, "optB88-vdW": 0.06, "RPBE": 1.22}, {"member": "acac*, 3 in the cell, or 1.9 a nm² (acac is acetylacetonate, C5H7O2)", "note": "Its own record lists doubts.", "rev-vdW-DF2": 0.16, "r²SCAN+rVV10": 0.01, "optB88-vdW": 0.13, "RPBE": 1.14}, {"member": "hfac*, 3 in the cell, or 1.9 a nm² (hfac is hexafluoroacetylacetonate, C5HO2F6)", "note": "Its own record lists doubts.", "rev-vdW-DF2": 0.18, "r²SCAN+rVV10": -0.12, "optB88-vdW": 0.15, "RPBE": 1.68}, {"member": "Me-amd*, 4 in the cell, or 2.5 a nm² (Me-amd is N,N'-dimethylacetamidinate, C4H9N2)", "note": "Its own record lists doubts.", "rev-vdW-DF2": 0.12, "r²SCAN+rVV10": -0.08, "optB88-vdW": 0.08, "RPBE": 1.42}, {"member": "CH2CHCH2*, 3 in the cell, or 2.9 a nm²", "note": "Its own record lists doubts.", "rev-vdW-DF2": 0.28, "r²SCAN+rVV10": 0.08, "optB88-vdW": 0.31, "RPBE": 1.65}, {"member": "PF3*, 3 in the cell, or 2.9 a nm²", "note": "Its own record lists doubts.", "rev-vdW-DF2": 0.22, "r²SCAN+rVV10": 0.03, "optB88-vdW": 0.18, "RPBE": 1.29}, {"member": "acac*, 5 in the cell, or 3.1 a nm² (acac is acetylacetonate, C5H7O2)", "note": "Its own record lists doubts. ", "r²SCAN+rVV10": 0.82, "optB88-vdW": 1.11, "RPBE": 2.77}, {"member": "CO*, 4 in the cell, or 3.9 a nm²", "rev-vdW-DF2": 0.39, "r²SCAN+rVV10": 0.19, "optB88-vdW": 0.39, "RPBE": 1.49}, {"member": "CO*, 8 in the cell, or 7.8 a nm²", "note": "Its own record lists doubts. ", "rev-vdW-DF2": 0.97, "r²SCAN+rVV10": 0.75, "optB88-vdW": 0.97, "RPBE": 2.4}, {"member": "Cl*, 8 in the cell, or 7.8 a nm²", "note": "Its own record lists doubts. ", "rev-vdW-DF2": 1.32, "r²SCAN+rVV10": 1.25, "optB88-vdW": 1.25, "RPBE": 2.61}, {"member": "F*, 12 in the cell, or 11.6 a nm²", "note": "Its own record lists doubts.", "rev-vdW-DF2": 0.07, "r²SCAN+rVV10": -0.16, "optB88-vdW": 0.05, "RPBE": 1.25}]}]}